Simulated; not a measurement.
{"formula": "Tl2Fe2O7", "space_group": "R-3m", "property": "relaxed structure and formation energy", "method": {"name": "r²SCAN+U (U = 2.5 eV on Fe)", "program": "our DFT code", "known_error": "On oxides and halides with a U in our tests, it missed measured formation enthalpies by 0.03 eV per atom and volumes by 1% on average. Its competing phases and elements may have used any of our builds. Put on one zero, their energies agreed within 0.13 meV per atom in nine of ten, but about one magnetic run in fifty ended in another state."}, "notes": ["A learned potential took the relaxation's first steps, and DFT finished it. No distortion of lower symmetry was looked for, except any that an order of spins or orbitals brings, so the crystal may be unstable against one.", "The values with spin–orbit coupling rest on a further run, with no atom moved and the spins started along c. All the others leave it out. In our tests on six compounds, our DFT code and VASP differed by 0.01 eV per atom on average in the coupling's effect on the formation energy.", "The hull is built from a list of measured and predicted phases of these elements, in the same method. Most of those were relaxed by a learned potential and then loosely by DFT, which in a few left the potential's cell as it was.", "The energies of the metals with a U, and of O₂, F₂ and Cl₂, each have a shift that is fitted to measured formation enthalpies.", "The states at the Fermi level are averaged over about 0.1 eV.", "A label such as Tl1 counts that element's sites, in the structure's order.", "The formation energy is relative to hcp Tl, Fe's fitted energy and O₂'s fitted energy.", "r²SCAN+U can choose the wrong magnetic order, or give one to a crystal that really has none."], "caution": "Some of these results are doubtful; see the notes after them.", "structure": {"cell": {"a": 7.06, "c": 17.52}, "sites": [["Tl", "3a", 0, 0, 0], ["Tl", "9d", 0.5, 0, 0.5], ["Fe", "3b", 0, 0, 0.5], ["Fe", "9e", 0.5, 0, 0], ["O", "6c", 0, 0, 0.1225], ["O", "18h", 0.1338, 0.8662, 0.6867], ["O", "18h", 0.1412, 0.8588, 0.4427]], "relaxed_in": "r²SCAN+U (U = 2.5 eV on Fe)", "before_relaxation": {"source": "a guess, made by putting other elements into another crystal's structure, and relaxing or resizing it with learned potentials", "space_group": "Fd-3m", "origin_choice": 2, "cell": {"a": 9.831}, "sites": [["Tl", "16c", 0, 0, 0], ["Fe", "16d", 0.5, 0.5, 0.5], ["O", "8a", 0.125, 0.125, 0.125], ["O", "48f", 0.4263, 0.125, 0.125]]}}, "values": {"formation_energy_eV_per_atom": -1.07, "energy_above_hull_meV_per_atom": 100, "band_gap_eV": 0.0, "states_at_fermi_level_per_eV_per_atom": 0.13, "unenhanced_sommerfeld_coefficient_mJ_per_K2_per_mol_of_atoms": 0.3, "density_g_per_cm3": 8.33, "volume_Å3_per_atom": 11.46, "magnetic_order": "ferromagnetic", "kind_of_order_is_decided_in_this_method": false, "net_moment_μB_per_formula_unit": 7.97, "formation_energy_with_spin_orbit_eV_per_atom": -1.05, "band_gap_with_spin_orbit_eV": 0.0, "states_at_fermi_level_with_spin_orbit_per_eV_per_atom": 0.13, "dimensions_of_bonding": 3, "is_polar": false, "nearest_neighbours_Å": {"Fe–O": 1.9, "Tl–O": 2.15}, "neighbours": {"Tl1": "8 O (2 at 2.15 and 6 at 2.47 Å, the nearest two 180° apart)", "Tl2": "8 O (2 at 2.18, 4 at 2.43 and 2 at 2.60 Å)", "Fe1": "6 O at 2.00 Å [FeO₆ octahedron, angles 83 to 97°]", "Fe2": "6 O (4 at 1.90 and 2 at 1.94 Å) [FeO₆ octahedron, angles 84 to 96°]", "O1": "4 Tl (1 at 2.15 and 3 at 2.18 Å)", "O2 and O3": "2 Fe at 1.90 to 2.00 Å (129 to 136° apart) and 2 Tl at 2.43 to 2.60 Å"}, "shortest_distances_of_other_pairs_Å": {"Tl–Tl": 3.53, "Tl–Fe": 3.53, "Fe–Fe": 3.53}, "lowest_mixture_of_other_formulas": [{"formula": "Fe2O3", "space_group": "R-3c", "share_of_atoms": 0.455, "formation_energy_eV_per_atom": -1.703, "structure_is_from": "the Materials Project"}, {"formula": "Tl2O3", "space_group": "Ia-3", "share_of_atoms": 0.455, "formation_energy_eV_per_atom": -0.872, "structure_is_from": "the Materials Project"}, {"formula": "O2", "share_of_atoms": 0.091}], "energy_above_that_mixture_meV_per_atom": 100}, "notes_on_the_results": {"notes": ["The crystal's relaxation began in space group Fd-3m with 22 atoms in the primitive cell, and didn't keep that symmetry.", "Through its 8 O, each Tl shares edges with 6 Tl and 6 Fe. Through its 6 O, each Fe shares edges with 6 Tl, and corners with 6 Fe (Fe–O–Fe 129 to 136°).", "Another structure of this formula, one built by analogy with a form of Tl₂Mn₂O₇, in space group Fd-3m, lies 1 meV per atom above the crystal, which counts as a tie, and has nearly the same volume.", "The magnetic order is undecided, since the lowest states are too close to rank with confidence.", "Occupations of the d shells' natural orbitals, out of 1 for each spin, with U = 2.5 eV on Fe: Fe2, majority 0.99 × 3, 0.86, 0.85 and minority 0.34 × 2, 0.14 × 2, 0.10; Fe1, majority 0.99 × 3, 0.96 × 2 and minority 0.29 × 2, 0.09 × 2, 0.06.", "The electrons with a U may settle in several states, and this is the lowest that a search found in this cell.", "The crystal comes out as a metal with its U, which suits insulators: a U favours moments, and an order of charges or orbitals that would open a gap can be missed."]}, "run_times": {"relaxation_and_ground_state": ["The learned potential PET-OMat, first guess at the structure, which DFT may not use (22 atoms): 8 s on 4 vCPUs (Intel Xeon).", "Our DFT code, r²SCAN+U single point, 21 runs (spin-polarised): from 8 s (22 atoms, 4×4×4 k-mesh) to 47 s (44 atoms, 16 k-points, light settings) on 4 vCPUs (AMD EPYC), summing to 7.5 min.", "Our DFT code, r²SCAN+U single point, 11 runs (spin-polarised): from 6 s (22 atoms, 7×7×7 k-mesh) to 37 s (44 atoms, 256 k-points) on 16 vCPUs (AMD EPYC), summing to 2.6 min.", "Our DFT code, r²SCAN+U search for the lowest filling of the orbitals, 4 runs (spin-polarised, light settings): from 6 s to 1.9 min (both of those: 22 atoms, 2×2×2 k-mesh) on 4 vCPUs (AMD EPYC), summing to 2.7 min.", "Our DFT code, r²SCAN+U relaxation, 6 runs (spin-polarised): from 7 s (22 atoms, 4×4×4 k-mesh, 5 steps) to 98 s (44 atoms, 108 k-points, 9 steps) on 16 vCPUs, summing to 5.0 min.", "Our DFT code, r²SCAN+U single point (22 atoms, 4×4×4 k-mesh, light settings): 9 s on 4 vCPUs (AMD EPYC).", "Our DFT code, r²SCAN+U single point with band energies (22 atoms, 7×7×7 k-mesh, bands at 115 k-points, spin-polarised): 22 s on 16 vCPUs (AMD EPYC).", "Our DFT code, r²SCAN+U single point with density of states (22 atoms, 4×4×4 k-mesh, 8×8×8 k-mesh for the density of states, spin-polarised): 11 s on 16 vCPUs (AMD EPYC).", "Our DFT code, r²SCAN+U+SOC single point with density of states (22 atoms, 4×4×4 k-mesh, 8×8×8 k-mesh for the density of states): 32 s on 16 vCPUs (AMD EPYC).", "Together these used 3.0 vCPU-hours."]}}